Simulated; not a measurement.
{"formula": "KS2O3", "space_group": "Cc", "property": "point defect", "of": {"defect": "N on O's site", "site": ["O", "4a", 0.1162, 0.058, 0.4388]}, "method": {"name": "HSE06 supercell at one k-point, with the atoms held where r²SCAN left them after a search in PBEsol, and corrected for its size", "program": "VASP 6.6.1, with our DFT code for the band gap and the permittivities, and pydefect 0.10.1 for the correction"}, "notes": ["Only the nearest neighbours are listed, so longer bonds may be left out.", "The remaining notes are on the crystal's structure and ground state.", "The gap in r²SCAN is typically 20 to 30% too narrow, by our tests."], "caution": "Some of these results are doubtful; see the notes after them.", "structure": {"cell": {"a": 22.225, "b": 8.005, "c": 10.137, "beta": 102.48}, "sites": [["K", "4a", 0, 0.0725, 0], ["K", "4a", 0.1551, 0.4118, 0.0613], ["K", "4a", 0.2053, 0.1151, 0.6763], ["K", "4a", 0.2918, 0.3453, 0.3906], ["S", "4a", 0.0099, 0.4468, 0.1759], ["S", "4a", 0.0319, 0.3104, 0.3458], ["S", "4a", 0.0551, 0.3165, 0.7326], ["S", "4a", 0.1188, 0.1941, 0.3451], ["S", "4a", 0.2727, 0.1699, 0.0069], ["S", "4a", 0.3639, 0.3707, 0.7187], ["S", "4a", 0.3688, 0.2108, 0.023], ["S", "4a", 0.3783, 0.1429, 0.8372], ["O", "4a", 0.0136, 0.1993, 0.6497], ["O", "4a", 0.0585, 0.3012, 0.877], ["O", "4a", 0.1153, 0.3315, 0.6979], ["O", "4a", 0.1162, 0.058, 0.4388], ["O", "4a", 0.1179, 0.1438, 0.2062], ["O", "4a", 0.1674, 0.3167, 0.3959], ["O", "4a", 0.2405, 0.299, 0.9168], ["O", "4a", 0.2595, 0.0012, 0.9537], ["O", "4a", 0.2656, 0.1891, 0.1463], ["O", "4a", 0.2972, 0.3908, 0.6711], ["O", "4a", 0.3917, 0.5041, 0.8089], ["O", "4a", 0.395, 0.3293, 0.6102]], "relaxed_in": "r²SCAN", "starting_structure": "a measured one from the Crystallography Open Database"}, "values": {"host_band_gap_eV": 5.11, "stable_charges": [1, 0, -1], "transition_levels": [{"charges": "+1/0", "above_valence_band_eV": 1.28, "below_conduction_band_eV": 3.83}, {"charges": "0/-1", "above_valence_band_eV": 2.16, "below_conduction_band_eV": 2.95}]}, "ground_state": {"method": "r²SCAN", "program": "our DFT code", "energy_above_hull_meV_per_atom": 39, "magnetic_order": "none"}, "notes_on_the_results": {"notes": ["Charges from +1 to −1 were calculated, in a supercell of 96 atoms whose images lie 11.8 Å apart. There, at one mean-value k-point, away from Γ, VASP relaxed eleven defect structures with PBEsol, and then, with r²SCAN, the best at each charge that the defect held. A relaxation stops, often at its first step in the second functional, once it is predicted to gain under 4 meV more in the first or 8 meV in the second, and that gain is counted. One that runs out of steps may have up to 50 meV left. The size correction (after Kumagai and Oba) uses a static permittivity taken as 5.4 to 6.0 by axis. In our DFT code's perturbation theory with r²SCAN a polar vibration is too near zero in frequency to fix the permittivity, and that vibration is taken as real and very soft. Of three sites it is on the one that is lowest at a charge of −1, by 0.03 and 0.03 eV in PBEsol. Its other charges were started only there, and on another site its levels may differ. Of the twelve sites that O has, only three were calculated.", "VASP then ran HSE06 on three of the defect's structures and on the perfect cell, with the atoms held. Those are the states that were stable in r²SCAN or might become so, and the hybrid hasn't tested any other charge. The valence-band top is the perfect cell's highest level, moved by r²SCAN's step from its k-point to the true top, and the gap of 5.1 eV is HSE06's by our DFT code.", "As the Fermi level rises through the gap, the defect's charge goes from +1 to 0, then −1. (+1/0) lies 1.28 eV above the valence-band top and 3.83 eV below the conduction-band bottom. (0/−1) lies 2.16 eV above the valence-band top and 2.95 eV below the conduction-band bottom.", "Counting from the valence-band top, the study from r²SCAN's energies, in the same gap, has (+1/0) at 1.34 eV; (0/−1) at 2.15 eV.", "At a charge of −1, it has 1 S at 1.46 Å, where O had 1 S at 1.45 Å, and lies 0.3 Å off the site. At a charge of 0, with one unpaired electron and 74% of the atoms' spin on one N, it has 1 S at 1.54 Å, where O had 1 S at 1.45 Å. At a charge of +1, it has 1 S at 1.45 Å, where O had 1 S at 1.45 Å, and lies 0.8 Å off the site, and one S atom has moved 1.0 Å away from the defect's site.", "At a charge of −1, HSE06 leaves a force of 0.8 eV/Å, net of any in the perfect cell, on an atom, so that state might gain up to some tenths of an eV by relaxing.", "HSE06 often makes so wide a gap too narrow, by a few tenths of an eV or, in the widest, by over 2 eV, so levels may lie further from one edge or both than is given, and one just inside the true gap may be missed."], "on_the_method": {"known_error": "Only two deep acceptors' levels were checked, which were 0.06 and 0.13 eV deeper than measured."}}, "run_times": {"this_property": ["Our DFT code, r²SCAN single point (48 atoms, 15 k-points): 39 s on 4 vCPUs (Intel Xeon 6975P-C).", "Our DFT code, HSE06 single point with band energies (48 atoms, 9 k-points, bands at 2 k-points): 4.8 min on 32 vCPUs (Intel Xeon).", "Our DFT code, r²SCAN single point with band energies (48 atoms, 30 k-points, bands at 4 k-points): 99 s on 4 vCPUs (Intel Xeon Platinum 8259CL).", "Our DFT code, r²SCAN DFPT Γ-point phonons, permittivity and Born charges with their ground state (48 atoms, 15 k-points, further k-points of its own for the field's response): 10 s on one H100 GPU.", "pydefect, finite-size charge corrections, 12 runs: 2 to 4 s each on 4 vCPUs, summing to 33 s.", "Its runs, timed or not, include those on the perfect crystal, and the semilocal search for the defect's structures."]}}